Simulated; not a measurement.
{"formula": "ZrWAl", "space_group": "R-3m", "property": "electric field gradients and quadrupole couplings", "method": {"name": "r²SCAN", "program": "dft", "known_error": "In our tests on 74 crystals, none a known magnet or with a U, 83 quadrupole couplings lay typically 10% from the measured ones, but small ones can be far off, and in four salts with nearly degenerate d orbitals Fe's Mössbauer splittings were mostly 1.6 to 3 times too large."}, "notes": ["The gradients are for atoms at rest. Vzz is the tensor's principal value of largest size. A coupling is the size of eQVzz/h, for the isotope's tabulated quadrupole moment Q (Stone, IAEA, INDC(NDS)-0833, 2021). A site's number counts its element's sites in the structure's order.", "Spin–orbit coupling is left out, which can move the gradients at and beside W. In our tests it moved some heavy elements' by next to nothing, and Bi's in Bi₂Se₃ by over half.", "We haven't compared a gradient at W1 and W3 with measurement, so the known error doesn't cover it.", "The gradients are those of the magnetic state, whose order, uneven filling of the orbitals or slight distortion can give a site a gradient or an asymmetry that the structure's symmetry forbids. Where it makes a site's atoms differ, the largest is given. An NQR line leaves out the hyperfine field of that order, which would split it."], "caution": "Some of these results are doubtful; see the notes after them.", "values": {"sites": {"Zr1": {"Vzz_1e21_V_per_m2": 2.98, "asymmetry": 0.0, "isotope": "91Zr", "quadrupole_coupling_size_MHz": 12.7, "highest_NQR_line_MHz": 3.81}, "Zr2": {"Vzz_1e21_V_per_m2": 8.05, "asymmetry": 0.0, "isotope": "91Zr", "quadrupole_coupling_size_MHz": 34.3, "highest_NQR_line_MHz": 10.3}, "Zr3": {"Vzz_1e21_V_per_m2": 7.64, "asymmetry": 0.0, "isotope": "91Zr", "quadrupole_coupling_size_MHz": 32.5, "highest_NQR_line_MHz": 9.75}, "W1": {"Vzz_1e21_V_per_m2": 9.12, "asymmetry": 0.0}, "W2": {"Vzz_1e21_V_per_m2": null}, "W3": {"Vzz_1e21_V_per_m2": -17.4, "asymmetry": 0.06}, "Al": {"Vzz_1e21_V_per_m2": -2.54, "asymmetry": 0.52, "Vzz_axis": "along c", "isotope": "27Al", "quadrupole_coupling_size_MHz": 9.0, "highest_NQR_line_MHz": 2.58}}}, "structure": {"cell": {"a": 5.366, "c": 39.468}, "sites": [["Zr", "6c", 0, 0, 0.2348], ["Zr", "6c", 0, 0, 0.3225], ["Zr", "6c", 0, 0, 0.4582], ["W", "3a", 0, 0, 0], ["W", "6c", 0, 0, 0.1118], ["W", "9d", 0.5, 0, 0.5], ["Al", "18h", 0.1663, 0.8337, 0.6112]], "relaxed_in": "r²SCAN", "starting_structure": "a calculated one from the Alexandria database"}, "ground_state": {"method": "r²SCAN", "program": "dft", "energy_above_hull_meV_per_atom": 62, "magnetic_order": "ferromagnetic", "kind_of_order_is_decided_in_this_method": false}, "notes_on_the_results": {"notes": ["In 10²¹ V/m², Vzz comes out as +0.07 (asymmetry 0.00) at W2. That isn't given as a value, since it changes much with the k-points.", "By Löwdin's projections, Al's p orbital along the axis of Vzz holds 0.97 electrons, and the two across it 0.76 each on average. These counts move charge from anions to cations, so they compare only between sites with like neighbours, and to about 0.03 electron. In our tests such counts followed large changes of a gradient, but not always those of about 10%.", "At Zr1, Zr2, Zr3, W1 and W3, a coarser mesh of k-points may change the gradient by up to a quarter, or by 0.04 × 10²¹ V/m² where it is small.", "The remaining notes are on the crystal's structure and ground state.", "The magnetic order is undecided, since the lowest states are too close to rank with confidence. DFT often gives a metal weak moments that the real one lacks, so this one's may not be real."]}, "run_times": {"this_property": ["r²SCAN single point with electric field gradients, 2 runs (18 atoms, spin-polarised): 42 s (338 k-points) and 75 s (722 k-points) on 16 vCPUs (AMD EPYC).", "r²SCAN single point (18 atoms, 338 k-points, spin-polarised): 57 s on 16 vCPUs (AMD EPYC).", "Together these used 46 vCPU-minutes."]}}